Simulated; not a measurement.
{"formula": "Sc3Si5", "space_group": "Fdd2", "property": "optical response and colour of a metal", "method": {"name": "r²SCAN", "program": "dft", "known_error": "In our tests on 21 metals, its reflectance near 633 nm missed the measured one by 4 percentage points in the median, but by 19 to 28 in copper, TiN and AuAl₂, and in an earlier test by 38 in VN."}, "notes": ["The spectrum is that of independent particles, without local fields or spin–orbit coupling. The free electrons' damping isn't calculated, but taken as 0.1 eV. The transitions between bands are smeared by 0.1 eV, and their lifetimes, which would smooth peaks and dips, are left out.", "A reflectance is a flat surface's at normal incidence, and the colour is that of its mirror reflection in daylight. They and ε are means over polarisations. The film is free-standing and has that mean ε, and the sunlight is AM1.5G. The sphere is far smaller than the wavelength, and a value for a range is a mean over photon energy.", "The lowest plasmon is taken as the first energy at which ε₁ rises through zero with an ε₂ under 2, or under 5 if that zero is sharp. The strongest peak of energy loss can lie far higher. Over 8 eV ε₁ often grazes zero, so the plasmon can be many eV wide, and another zero could have counted. Its energy hasn't been tested against measurement."], "structure": {"cell": {"a": 5.33, "b": 15.997, "c": 12.754}, "sites": [["Sc", "8a", 0, 0, 0], ["Sc", "16b", 0.0137, 0.1691, 0.5058], ["Si", "8a", 0, 0, 0.448], ["Si", "16b", 0.0001, 0.1644, 0.0871], ["Si", "16b", 0.055, 0.183, 0.9036]], "relaxed_in": "r²SCAN", "starting_structure": "a calculated one from the Alexandria database"}, "values": {"unscreened_plasma_energy_of_free_electrons_eV": 3.22, "least_unscreened_plasma_energy_over_polarisations_eV": 2.7, "polarisation_of_plasmon_and_onset": "along b", "lowest_plasmon_eV": 17.24, "interband_onset_eV": null, "reflectance_percent": {"450 nm": 53, "550 nm": 54, "633 nm": 54, "650 nm": 55}, "permittivity_at_633_nm": {"ε1": 3.6, "ε2": 23}, "interband_ε2": {"0.5 eV": 46, "0.75 eV": 39, "1 eV": 33, "1.25 eV": 34, "1.5 eV": 28, "2 eV": 23, "3 eV": 17, "5 eV": 12}, "colour_CIELAB": {"L*": 78, "a*": 0, "b*": 1, "C*": 1}, "sunlight_absorbed_by_an_opaque_piece_percent": 43, "daylight_through_a_10_nm_film_percent": 19, "width_of_hyperbolic_range_eV": 0.0, "absorption_of_a_small_sphere_in_water_um2_per_um3": {"400 to 700 nm": 12, "700 to 1350 nm": 4.4}, "mean_interband_ε2_from_800_to_2500_nm": 35}, "ground_state": {"method": "r²SCAN", "program": "dft", "energy_above_hull_meV_per_atom": 31, "magnetic_order": "none"}, "notes_on_the_results": {"notes": ["The free electrons' plasma energy is 3.22 eV (3.1 along a, 3.7 along b and 2.7 along c). The plasmon is given for light polarised along b, where the crystal conducts best. That polarisation's ε₁ first rises through zero at 0.75 eV, but with an ε₂ of 32 that is too damped to count as a plasmon. The lowest zero that is sharp, or has little loss, is the plasmon at 17.24 eV.", "For light polarised along b, the ε₂ of the transitions between bands is already over 1 at 0.3 eV, the lowest energy that is looked at, so no onset is given. A clear window, in which it stays under 1 just above the plasmon, is looked for only where the plasmon lies under 5 eV.", "The absorption of a small sphere of it in water has no strong, clear peak between 0.5 and 5 eV, but rises to 46 μm² per μm³ by 5 eV. The sphere's plasmon needs ε₁ near −3.5 and a small ε₂.", "From 2.87 eV to 3.20 eV, ε₁ is negative for one polarisation and positive for another, and that is the widest of several such stretches. But to count as hyperbolic it has to be larger in size than ε₂ in both, and no such range is 0.05 eV wide. Within that stretch it comes nearest at 3.07 eV, where ε is −0.15 + 15i along a, 0.56 + 16i along b and −0.61 + 18i along c."]}, "run_times": {"this_property": ["r²SCAN single point with independent-particle optics (16 atoms, 256 k-points, 111 empty bands): 12 min on 16 vCPUs (AMD EPYC)."]}}